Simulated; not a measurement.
{"formula": "KCr(SeO4)2", "space_group": "C2/m", "property": "Bader charges", "method": {"name": "r²SCAN, with Bader's analysis of the density", "program": "our DFT code", "known_error": "In our tests on over 100 crystals, our DFT code's and VASP's mean charges of an element differed by 0.01 e in the median, and by about 0.3 e at most, in perchlorates, where our DFT code's match a calculation with all the electrons."}, "notes": ["A Bader charge is not an oxidation state: in a salt it's usually smaller, and in an alloy it also counts how the atoms share the space.", "Our own script averages the atoms' charges, and gives any maximum of the density on a bond between two like atoms of a non-metal or metalloid to those atoms.", "The remaining notes are on the crystal's structure and ground state.", "r²SCAN can choose the wrong magnetic order, or give one to a crystal that really has none."], "caution": "The crystal's structure or ground state is in some doubt; see the notes after the results.", "values": {"mean_charges_e": {"K": 0.91, "Cr": 1.97, "Se": 2.99, "O": -1.11}, "mean_basin_volumes_Å3": {"K": 20.1, "Cr": 7.7, "Se": 8.4, "O": 15.8}}, "structure": {"cell": {"a": 8.261, "b": 5.394, "c": 7.913, "beta": 95.54}, "sites": [["K", "2a", 0, 0, 0], ["Cr", "2c", 0, 0, 0.5], ["Se", "4i", 0.3751, 0, 0.6974], ["O", "4i", 0.2375, 0, 0.5319], ["O", "4i", 0.3109, 0, 0.8834], ["O", "8j", 0.0065, 0.2524, 0.318]], "relaxed_in": "r²SCAN", "starting_structure": "a calculated one, made by putting other elements into a structure from the Materials Project or the Crystallography Open Database and relaxing it with the learned potential PET-OMat"}, "ground_state": {"method": "r²SCAN", "program": "our DFT code", "energy_above_hull_meV_per_atom": 0, "magnetic_order": "antiferromagnetic"}, "notes_on_the_results": {"notes": ["The basins leave out 3% of the cell, where the density is under 0.001 electrons per bohr³.", "The remaining notes are on the crystal's structure and ground state.", "Without a U, the gap in r²SCAN of a compound with moments on an open d shell can be several times too narrow."]}, "run_times": {"this_property": ["Our DFT code, r²SCAN single point with Bader charges (24 atoms, 120 k-points, spin-polarised): 36 s on 16 vCPUs (AMD EPYC)."]}}